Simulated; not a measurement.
{"material": "amorphous SiO₂/largely crystalline HfO₂ with an oxide layer of B, at 3.6×10¹⁴ cations/cm²", "family": "thinner and thicker dipole layers between amorphous silica and largely crystalline hafnia", "design": {"dopant": "B", "codopant": null, "share": 50, "cations": 4}, "added_cations_1e14_per_cm2": {"B": 3.63}, "method": "Learned potentials made this structure. NEP89 quenched the two films, and PET-MAD relaxed them, and then, with every mass set to 25 u, melted the middle of the stack at 5000 K, held it at 3200 K for 4.5 ps, cooled it to 1400 K in 9 ps and then to 100 K, and relaxed it. r²SCAN at 500 eV (PAW, Γ point, dipole correction) then relaxed it for up to 12 steps, towards 0.12 eV/Å. Atoms tagged 0 stayed where the potentials put them, and those tagged 2 moved as one body. The undoped stacks' and crystalline oxides' values were calculated beforehand in the DFT code, with the same PAW files. A threshold shift is the vacuum step of a blank, which is the same stack with a layer of HfO₂, less this stack's. The blank's layer has as many cations as this one. What HSE06 adds to the blank is taken from a blank with eight. No cell was tested for whether bonds still join the silica to the hafnia.", "check_against_measurements": "At this dose the method failed its check. With La, Al and Y, mean shifts from the blank were 0.165 V off, where predicting no shift gives 0.166, though the three came out in the measured order. From the stack with no layer, which wasn't the check's zero, they were 0.05 V off. The measured values were interpolated or scaled from other doses, and the other elements and quantities are unchecked at this one. No measured shift was compared for B.", "limits": "There is no silicon channel, gate metal or fixed charge, and the layer was put at the interface by hand. The potentials have no explicit long-range electrostatics. PET-MAD's energies favour large dipoles more than r²SCAN's do, so it probably exaggerates differences between layers. The slab's free faces can set its gap. The melt's height is fixed by an assumed volume for each oxide, which the added thickness mostly repeats.", "note": "This is one small glass. Its step scatters from glass to glass by 0.6 to 1.2 V, depending on the layer, so only the mean of many is a prediction. A state's shares are as the DFT code divides it among the atoms, and another division would give other shares.", "zero_of_the_shifts": "The blank only adds HfO₂ to HfO₂, which should shift nothing, yet its vacuum step lies 0.21 ± 0.05 V from that of the stack with no layer, for an unknown cause. So the zero of these shifts is unsure by about that much, and those from the blank were mostly more negative than the measured ones. This layer's mean shift is negative from the blank and positive from the stack with no layer, so the calculation doesn't show which way it moves a threshold.", "threshold_shift_of_all_cells_V": {"mean": -0.098, "standard_error": 0.08, "cells": 127, "mean_from_the_stack_with_no_layer": 0.111}, "r2SCAN": {"vacuum_step_hafnia_less_silica_eV": -1.705, "slab_gap_eV": 4.081, "highest_filled_state_shares": {"Si": 0.0, "O": 0.93, "Hf": 0.06, "B": 0.0}, "lowest_empty_state_shares": {"Si": 0.0, "O": 0.4, "Hf": 0.6, "B": 0.0}, "threshold_shift_V": 0.37, "largest_force_left_eV_per_angstrom": 0.094, "dopants": {"B": {"effective_coordination_number": 2.99, "oxygen_bond_angstrom": 1.373, "share_of_its_oxygens_on_Si": 0.42, "share_of_its_oxygens_on_Hf": 0.58}}, "Si_O_Si_bridges": 42, "oxygens_on_one_Si": 12, "O_O_bonds": 0}, "structure_from_the_learned_potentials": {"cell_angstrom": [10.5, 10.5, 28.0], "elements": "Si O O Si Si O O O O Si O O O Si O Si O Si O O O O Si O Si Si Si Si O O Si O O O Si Si Si Si O O O O Si O O O Si O O O O O O O O Si O O O O O O O O O Si O Si O Si O Si O O O Hf O O Hf O Hf Hf Hf O O Hf Hf O Hf O O O Hf O Hf O O O O O Hf Hf O O Hf O Hf O O O O O O Hf Hf O O Hf O O O O O Hf O Hf O O O Hf O Hf O O O Hf Hf O O Hf O O O O O B B O O B O O O B", "tags": "0111101011101010110111000111001100110100100001010011111111011110001000012122112121212112222112111121222122111121111221221211222222122112121121211111111111", "positions_angstrom": [[6.169, 8.598, 8.671], [0.434, 2.212, 11.709], [9.599, 3.202, 9.828], [10.192, 0.746, 11.631], [8.352, 3.915, 13.898], [3.147, 6.063, 6.912], [3.076, 5.488, 11.276], [7.966, 6.501, 6.168], [5.444, 8.159, 10.044], [0.246, 8.444, 11.889], [9.206, 3.979, 12.501], [3.481, 0.656, 8.331], [6.902, 4.536, 13.508], [1.668, 5.991, 7.602], [0.724, 10.01, 11.866], [1.436, 3.488, 6.302], [4.202, 9.885, 13.352], [3.559, 0.849, 13.534], [7.749, 8.847, 8.862], [3.462, 8.308, 16.824], [5.019, 1.15, 10.345], [2.103, 6.084, 15.685], [9.06, 3.06, 6.648], [9.16, 4.525, 7.293], [2.323, 1.757, 8.519], [10.218, 3.638, 11.277], [4.46, 4.948, 11.874], [1.732, 6.116, 10.671], [2.502, 4.258, 5.289], [5.231, 5.897, 5.512], [8.657, 7.747, 9.655], [10.079, 8.124, 13.358], [0.892, 1.212, 9.041], [1.892, 6.64, 9.082], [6.151, 7.25, 11.189], [9.208, 1.158, 14.291], [6.396, 6.218, 6.656], [4.988, 8.56, 13.832], [6.425, 4.864, 7.593], [9.197, 1.808, 7.682], [9.044, 4.684, 15.129], [5.918, 7.503, 7.511], [6.14, 3.351, 7.016], [2.119, 2.193, 6.967], [5.834, 2.175, 8.085], [2.911, 2.701, 9.723], [3.899, 4.96, 5.939], [5.839, 7.919, 12.622], [10.445, 3.09, 5.708], [4.702, 3.563, 6.267], [3.788, 7.573, 14.302], [3.092, 1.427, 12.108], [0.61, 4.956, 10.938], [9.064, 0.631, 12.775], [5.607, 5.759, 11.126], [3.898, 2.17, 10.927], [4.697, 3.417, 11.491], [9.314, 0.652, 10.248], [7.493, 2.953, 6.133], [4.587, 5.016, 13.491], [7.706, 7.076, 10.789], [9.848, 8.329, 10.546], [2.101, 0.942, 18.826], [9.209, 6.753, 8.499], [0.376, 6.528, 6.681], [5.028, 0.92, 8.75], [1.456, 7.411, 11.608], [9.854, 1.72, 9.164], [5.696, 10.062, 8.25], [9.309, 6.097, 7.051], [1.32, 4.409, 7.662], [2.746, 7.545, 15.517], [7.41, 10.18, 20.893], [5.586, 4.069, 15.424], [2.156, 2.445, 22.658], [5.66, 3.816, 21.183], [7.404, 5.8, 17.111], [10.134, 6.925, 16.602], [3.912, 6.4, 22.286], [2.21, 8.793, 18.995], [2.16, 3.815, 21.185], [5.437, 1.853, 15.978], [9.159, 9.066, 21.186], [4.0, 3.216, 17.121], [5.662, 5.254, 22.709], [7.429, 1.908, 18.688], [0.378, 7.492, 18.575], [7.408, 7.654, 20.702], [0.412, 6.401, 22.286], [0.407, 7.653, 20.701], [9.16, 7.696, 22.659], [5.623, 8.67, 18.989], [2.293, 10.089, 17.29], [5.662, 0.004, 22.708], [2.445, 4.781, 17.205], [3.939, 0.667, 16.933], [6.621, 0.255, 16.149], [9.175, 3.412, 18.853], [2.157, 7.694, 22.661], [5.722, 1.006, 18.8], [2.159, 9.065, 21.187], [7.412, 6.401, 22.285], [3.904, 7.653, 20.702], [9.296, 0.791, 18.361], [0.41, 1.152, 22.283], [0.41, 10.179, 20.895], [9.291, 5.079, 17.055], [5.665, 3.517, 19.138], [1.147, 1.277, 16.568], [0.152, 1.904, 14.511], [0.406, 2.403, 20.699], [9.228, 6.351, 18.843], [8.105, 2.347, 14.417], [10.041, 8.514, 15.291], [7.346, 7.428, 18.52], [9.16, 0.004, 22.709], [3.903, 2.403, 20.7], [5.774, 4.67, 17.482], [0.412, 4.93, 20.896], [2.16, 0.003, 22.71], [2.191, 3.511, 19.012], [5.657, 2.446, 22.654], [0.546, 3.919, 17.076], [4.072, 7.402, 18.622], [2.163, 5.253, 22.711], [3.91, 1.152, 22.284], [9.157, 2.446, 22.655], [3.91, 4.929, 20.896], [5.658, 7.696, 22.657], [9.16, 3.817, 21.183], [7.595, 8.632, 16.815], [7.411, 1.152, 22.282], [3.909, 10.179, 20.896], [9.242, 10.331, 15.213], [1.939, 6.244, 18.507], [5.659, 9.067, 21.185], [3.936, 1.936, 18.704], [7.405, 2.405, 20.699], [6.994, 2.875, 17.048], [0.515, 2.38, 18.451], [9.161, 5.254, 22.709], [9.07, 8.973, 19.064], [7.411, 4.932, 20.893], [4.164, 5.848, 17.226], [6.027, 8.742, 15.05], [9.602, 9.963, 18.254], [5.691, 4.538, 14.16], [5.778, 6.21, 18.956], [0.123, 9.426, 17.468], [6.745, 9.403, 16.032], [1.537, 8.713, 15.422], [4.705, 1.768, 14.188], [2.284, 0.836, 14.56], [1.198, 1.383, 15.196]]}, "structure_after_r2SCAN": {"cell_angstrom": [10.5, 10.5, 28.0], "elements": "Si O O Si Si O O O O Si O O O Si O Si O Si O O O O Si O Si Si Si Si O O Si O O O Si Si Si Si O O O O Si O O O Si O O O O O O O O Si O O O O O O O O O Si O Si O Si O Si O O O Hf O O Hf O Hf Hf Hf O O Hf Hf O Hf O O O Hf O Hf O O O O O Hf Hf O O Hf O Hf O O O O O O Hf Hf O O Hf O O O O O Hf O Hf O O O Hf O Hf O O O Hf Hf O O Hf O O O O O B B O O B O O O B", "tags": "0111101011101010110111000111001100110100100001010011111111011110001000012122112121212112222112111121222122111121111221221211222222122112121121211111111111", "positions_angstrom": [[6.169, 8.598, 8.671], [0.483, 2.24, 11.667], [9.609, 3.211, 9.813], [10.235, 0.782, 11.617], [8.422, 3.994, 13.863], [3.147, 6.063, 6.912], [3.107, 5.511, 11.262], [7.966, 6.501, 6.168], [5.472, 8.174, 10.055], [0.288, 8.486, 11.841], [9.278, 4.016, 12.48], [3.481, 0.656, 8.331], [6.979, 4.608, 13.433], [1.668, 5.991, 7.602], [0.772, 10.05, 11.827], [1.436, 3.488, 6.302], [4.317, 10.01, 13.346], [3.65, 0.961, 13.542], [7.749, 8.847, 8.862], [3.559, 8.452, 16.757], [5.014, 1.155, 10.343], [2.228, 6.218, 15.646], [9.06, 3.06, 6.648], [9.16, 4.525, 7.293], [2.323, 1.757, 8.519], [10.26, 3.661, 11.241], [4.501, 4.984, 11.836], [1.762, 6.134, 10.66], [2.502, 4.258, 5.289], [5.231, 5.897, 5.512], [8.685, 7.768, 9.64], [10.119, 8.201, 13.316], [0.892, 1.212, 9.041], [1.892, 6.64, 9.082], [6.217, 7.303, 11.2], [9.297, 1.255, 14.28], [6.396, 6.218, 6.656], [5.107, 8.68, 13.81], [6.425, 4.864, 7.593], [9.197, 1.808, 7.682], [9.116, 4.783, 15.084], [5.918, 7.503, 7.511], [6.14, 3.351, 7.016], [2.119, 2.193, 6.967], [5.834, 2.175, 8.085], [2.918, 2.714, 9.707], [3.899, 4.96, 5.939], [5.963, 8.022, 12.618], [10.445, 3.09, 5.708], [4.702, 3.563, 6.267], [3.911, 7.68, 14.257], [3.136, 1.53, 12.132], [0.645, 4.975, 10.908], [9.126, 0.704, 12.78], [5.654, 5.823, 11.142], [3.923, 2.215, 10.907], [4.754, 3.469, 11.408], [9.318, 0.666, 10.26], [7.493, 2.953, 6.133], [4.641, 5.038, 13.453], [7.767, 7.109, 10.803], [9.894, 8.373, 10.496], [2.233, 1.09, 18.783], [9.209, 6.753, 8.499], [0.376, 6.528, 6.681], [5.028, 0.92, 8.75], [1.485, 7.433, 11.593], [9.854, 1.72, 9.164], [5.696, 10.062, 8.25], [9.309, 6.097, 7.051], [1.32, 4.409, 7.662], [2.848, 7.683, 15.457], [7.563, 10.337, 20.843], [5.73, 4.226, 15.393], [2.309, 2.602, 22.609], [5.813, 3.973, 21.134], [7.566, 5.946, 17.093], [10.266, 7.051, 16.553], [4.065, 6.557, 22.236], [2.378, 8.949, 18.952], [2.313, 3.972, 21.136], [5.571, 2.004, 15.949], [9.312, 9.223, 21.136], [4.144, 3.361, 17.08], [5.815, 5.412, 22.66], [7.565, 2.056, 18.643], [0.522, 7.631, 18.534], [7.561, 7.811, 20.652], [0.565, 6.558, 22.236], [0.56, 7.81, 20.652], [9.312, 7.853, 22.609], [5.766, 8.83, 18.939], [2.425, 10.247, 17.237], [5.814, 0.162, 22.659], [2.588, 4.932, 17.171], [4.07, 0.816, 16.908], [6.739, 0.39, 16.122], [9.316, 3.559, 18.802], [2.31, 7.852, 22.611], [5.857, 1.169, 18.759], [2.312, 9.222, 21.138], [7.564, 6.558, 22.235], [4.057, 7.81, 20.653], [9.451, 0.934, 18.322], [0.563, 1.309, 22.234], [0.563, 10.336, 20.846], [9.436, 5.214, 16.996], [5.822, 3.678, 19.09], [1.235, 1.426, 16.542], [0.247, 2.001, 14.463], [0.559, 2.56, 20.65], [9.393, 6.487, 18.809], [8.182, 2.436, 14.413], [10.142, 8.618, 15.235], [7.5, 7.565, 18.481], [9.313, 0.161, 22.66], [4.056, 2.56, 20.65], [5.923, 4.832, 17.437], [0.564, 5.087, 20.846], [2.313, 0.161, 22.66], [2.34, 3.658, 18.963], [5.81, 2.603, 22.605], [0.692, 4.068, 17.026], [4.216, 7.576, 18.571], [2.316, 5.41, 22.661], [4.063, 1.309, 22.234], [9.31, 2.603, 22.605], [4.063, 5.086, 20.846], [5.81, 7.853, 22.608], [9.313, 3.974, 21.134], [7.71, 8.767, 16.783], [7.564, 1.31, 22.232], [4.062, 10.336, 20.846], [9.36, 10.444, 15.218], [2.071, 6.39, 18.47], [5.812, 9.224, 21.135], [4.063, 2.088, 18.662], [7.558, 2.562, 20.649], [7.126, 3.022, 17.008], [0.649, 2.53, 18.404], [9.314, 5.412, 22.66], [9.218, 9.128, 19.019], [7.564, 5.089, 20.844], [4.294, 5.998, 17.214], [6.137, 8.876, 15.028], [9.757, 10.112, 18.204], [5.779, 4.629, 14.101], [5.928, 6.374, 18.908], [0.277, 9.564, 17.432], [6.858, 9.54, 16.004], [1.631, 8.828, 15.332], [4.785, 1.908, 14.178], [2.384, 0.917, 14.579], [1.286, 1.496, 15.172]]}, "run_times": ["melt and quench of 2 cells with the learned potential PET-MAD, 64 runs (154 atoms): 2,157 to 5,452 s each on 4 vCPUs (AMD EPYC, Intel Xeon).", "r²SCAN relaxation, 128 runs (154 atoms): 102 to 802 s each on 16 vCPUs (AMD EPYC, Intel Xeon).", "HSE06 single point, 4 runs (154 atoms): 323 to 417 s each on 16 vCPUs (AMD EPYC)."]}